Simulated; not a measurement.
{"formula": "Cs2BH4", "space_group": "P2_1/m", "property": "optical response and colour of a metal", "method": {"name": "r²SCAN+rVV10", "program": "dft", "known_error": "In our tests on 21 metals, its reflectance near 633 nm missed the measured one by 4 percentage points in the median, but by 19 to 28 in copper, TiN and AuAl₂, and in an earlier test by 38 in VN."}, "notes": ["The spectrum is that of independent particles, without local fields or spin–orbit coupling. The free electrons' damping isn't calculated, but taken as 0.1 eV. The transitions between bands are smeared by 0.1 eV, and their lifetimes, which would smooth peaks and dips, are left out.", "A reflectance is a flat surface's at normal incidence, and the colour is that of its mirror reflection in daylight. They and ε are means over polarisations. The film is free-standing and has that mean ε, and the sunlight is AM1.5G. The sphere is far smaller than the wavelength, and a value for a range is a mean over photon energy.", "Local fields would change ε most for light polarised perpendicular to its layers.", "The lowest plasmon is taken as the first energy at which ε₁ rises through zero with an ε₂ under 2, or under 5 if that zero is sharp. The strongest peak of energy loss can lie far higher."], "structure": {"cell": {"a": 8.79, "b": 5.107, "c": 9.578, "beta": 107.32}, "sites": [["Cs", "2e", 0.0057, 0.25, 0.2607], ["Cs", "2e", 0.4907, 0.25, 0.7351], ["B", "2e", 0.7527, 0.25, 0.5015], ["H", "2e", 0.7086, 0.25, 0.3673], ["H", "2e", 0.899, 0.25, 0.5457], ["H", "4f", 0.2986, 0.5535, 0.4538]], "relaxed_in": "r²SCAN+rVV10", "starting_structure": "a calculated one from the Alexandria database"}, "values": {"unscreened_plasma_energy_of_free_electrons_eV": 1.89, "least_unscreened_plasma_energy_over_polarisations_eV": 0.22, "polarisation_of_plasmon_and_onset": "in the direction in which the crystal conducts best", "lowest_plasmon_eV": 1.65, "interband_onset_eV": 6.75, "width_of_clear_window_above_plasmon_eV": 5.1, "reflectance_percent": {"450 nm": 1, "550 nm": 4, "633 nm": 14, "650 nm": 15}, "permittivity_at_633_nm": {"ε1": -0.01, "ε2": 0.8}, "interband_ε2": {"0.5 eV": 0.04, "0.75 eV": 0.34, "1 eV": 0.74, "1.25 eV": 2.6, "1.5 eV": 2.5, "2 eV": 0.63, "3 eV": 0.2, "5 eV": 0.25}, "plasmonic_quality_−ε1/ε2_at_633_nm": 0.01, "colour_CIELAB": {"L*": 30, "a*": 21, "b*": 36, "C*": 42}, "sunlight_absorbed_by_an_opaque_piece_percent": 72, "daylight_through_a_10_nm_film_percent": 96, "width_of_hyperbolic_range_eV": 0.97, "absorption_of_a_small_sphere_in_water_um2_per_um3": {"400 to 700 nm": 6.8, "700 to 1350 nm": 20}, "mean_interband_ε2_from_800_to_2500_nm": 1.3}, "ground_state": {"method": "r²SCAN+rVV10", "program": "dft", "energy_above_hull_meV_per_atom": 28, "magnetic_order": "none"}, "notes_on_the_results": {"notes": ["The free electrons' plasma energy is 1.89 eV (2.3 along b, 2.3 along a and 0.2 perpendicular to the ab plane). The plasmon is given for light polarised in the direction in which the crystal conducts best. With the transitions between bands, the lowest plasmon lies at 1.65 eV, where that polarisation's ε₁ rises through zero and ε₂, with the free electrons' part, is 0.28.", "Up to 8 eV, the mean ε₂ of the transitions between bands has local peaks of 3.3 at 1.4 eV, 0.39 at 3.7 eV and 1.3 at 6.9 eV. For light polarised in the direction in which the crystal conducts best, the ε₂ of the transitions between bands first reaches 1 at 6.75 eV. It stays under 1 from the plasmon up to 6.75 eV, which is a clear window of 5.10 eV.", "At 633 nm, by axis, ε is −1.3 + 2.0i perpendicular to the ab plane, 0.61 + 0.21i along a and 0.66 + 0.15i along b. Depending on the polarisation, the reflectance runs from 1 to 39%, a contrast of 38 points.", "Between 0.5 and 5 eV, a small sphere of it in water absorbs with its most prominent peak at 0.96 eV, where its cross-section for each volume is 61 μm² per μm³ and ε is −3.4 + 1.1i for the polarisation that absorbs most. The sphere's plasmon needs ε₁ near −3.5 and a small ε₂.", "From 0.3 eV, the lowest energy that is looked at, to 1.27 eV the crystal is hyperbolic: ε₁ is negative for one polarisation and positive for another, and in both larger in size than ε₂. The loss matters least at 0.64 eV, where ε is −10 + 2.1i along b and 5.5 + 0.22i perpendicular to the ab plane. Its upper end is set by the positive ε₁, and just beyond it ε is 7.8 + 8.1i perpendicular to the ab plane."]}, "run_times": {"this_property": ["r²SCAN+rVV10 single point with independent-particle optics (14 atoms, 144 k-points, 72-point k-mesh for the optics, 137 bands, k·p interpolation between the k-points): 13 s on 16 vCPUs (AMD EPYC)."]}}